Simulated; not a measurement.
{"formula": "Ba2Ca2BiSbSe", "space_group": "I4mm", "property": "refractive index and optical absorption", "method": {"name": "r²SCAN with spin–orbit coupling, by independent particles, with the shift that would give HSE06's gap without the coupling, and without excitons, local fields or phonons", "program": "dft", "known_error": "In our tests it missed 15 measured gaps of compounds of Tl, Pb or Bi by 0.4 eV on average, mostly too low, and eight refractive indices were 4% too high."}, "notes": ["Each transition is smeared by 0.1 eV, which limits how well an onset is placed.", "The remaining notes are on the crystal's structure and ground state.", "The ground state's two gaps alone don't show whether spin–orbit coupling has inverted the bands.", "Without spin–orbit coupling, the gap in r²SCAN+rVV10 of a compound of Pb, Bi or Po can be far wider than the real one, as it is in PbTe and Bi₂Te₃.", "With spin–orbit coupling a gap in r²SCAN+rVV10 is usually too narrow, unless the bands are inverted, so it needn't be nearer the real one than the gap without."], "caution": "Some of these results are doubtful; see the notes after them.", "structure": {"cell": {"a": 5.356, "c": 18.148}, "sites": [["Ba", "2a", 0, 0, 0], ["Ba", "2a", 0, 0, 0.3531], ["Ca", "4b", 0, 0.5, 0.1739], ["Bi", "2a", 0, 0, 0.8029], ["Sb", "2a", 0, 0, 0.5504], ["Se", "2a", 0, 0, 0.1766]], "relaxed_in": "r²SCAN+rVV10", "starting_structure": "a calculated one from the Open Quantum Materials Database"}, "values": {"refractive_index_at_long_wavelengths": 3.11, "electronic_permittivity": 9.64, "refractive_index_at_589_nm": 3.5, "refractive_index_at_589_nm_by_polarisation": {"across c": 3.37, "along c": 3.8}, "birefringence_at_long_wavelengths": 0.232, "birefringence_at_589_nm": 0.43, "abbe_number": null, "onset_of_direct_absorption_at_1_per_μm_eV": 0.69, "onset_above_band_gap_eV": 0.08, "onset_of_direct_absorption_at_10_per_μm_eV": 1.67, "direct_absorption_at_589_nm_per_μm": 26, "efficiency_of_an_ideal_solar_cell_0.5_μm_thick_by_direct_absorption_percent": 17.8}, "ground_state": {"method": "r²SCAN+rVV10", "program": "dft", "energy_above_hull_meV_per_atom": 55, "magnetic_order": "none"}, "notes_on_the_results": {"notes": ["Every transition is moved up by 0.18 eV, which without the coupling would make the least direct gap 1.01 eV, as in HSE06. The coupling narrows r²SCAN's least direct gap by 0.40 eV, to 0.43 eV, which the shift makes 0.61 eV. The band gap is taken as 0.61 eV too, since the change in r²SCAN's would leave the one in HSE06 at 0.62 eV, above that direct gap.", "Some polarisation reaches 1 per μm at 0.65 eV, and at 1.21 eV all of them do, a spread of 0.56 eV. By axis, it is first reached at 0.65 eV across c and 1.21 eV along c.", "Up to 8 eV, the mean ε₂, smoothed by 0.1 eV, has a peak of 9.9 at 3.8 eV.", "Light of 589 nm lies above the direct gap, so the index there is the real part of a complex one, which we haven't tested and which can change fast with the wavelength. The mean index doesn't rise from 656 nm to 486, where it is 3.65 and 3.11, so it has no Abbe number.", "Sunlight (AM1.5G) offers 61.9 mA/cm² above the band gap of 0.61 eV, of which a film 500 nm thick on a mirror, with no reflection at its front, absorbs 57.1. With only the radiative loss of a perfect absorber with that gap, a film's efficiency would be 17.8%.", "Without the coupling, by the same functional and shift, absorption would reach 1 per μm at 1.05 eV, which is 0.08 eV above its band gap of 0.97 eV; the spread between polarisations would be 0.47 eV; at 589 nm the absorption would be 21 per μm and the index 3.79; a film's efficiency would be 28.2%.", "The coupling could be strong enough here to have inverted the bands, which this crystal's symmetry wouldn't show. If it has, this isn't an ordinary insulator's spectrum."]}, "run_times": {"this_property": ["r²SCAN single point, 2 runs (7 atoms): 6 s (36 k-points) and 8 s (147 k-points) on 4 vCPUs (AMD EPYC).", "r²SCAN single point with band energies, 2 runs (7 atoms, 100 k-points): 11 s (bands at 10 k-points) and 18 s (bands at 59 k-points) on 4 vCPUs (AMD EPYC).", "HSE06 single point with band energies (7 atoms, 75 k-points, bands at 2 k-points): 23 s on 16 vCPUs (AMD EPYC).", "r²SCAN+SOC single point with band energies (7 atoms, 75 k-points, with a search for the band edges over many further k-points): 13 s on 16 vCPUs (AMD EPYC).", "r²SCAN+SOC ground state and band symmetries (7 atoms, 6×6×6 k-mesh): 48 s on 16 vCPUs (AMD EPYC).", "r²SCAN+SOC single point with independent-particle optics (7 atoms, 147 k-points, 9,408-point k-mesh for the optics, 216 bands): 13 min on 16 vCPUs (AMD EPYC).", "r²SCAN single point with independent-particle optics (7 atoms, 147 k-points, 9,408-point k-mesh for the optics, 108 bands): 1.7 min on 16 vCPUs (AMD EPYC).", "r²SCAN single point with independent-particle optics (7 atoms, 147 k-points, 108 bands, k·p interpolation between the k-points): 60 s on 4 vCPUs (AMD EPYC).", "Together these used 4.5 vCPU-hours."]}}